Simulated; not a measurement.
{"formula": "C20H24", "space_group": "R-3", "property": "orbital make-up of the electronic states", "method": {"name": "r²SCAN+rVV10, with Löwdin's projections of the states", "program": "our DFT code", "known_error": "In our tests on 61 crystals, our DFT code and VASP agreed within 0.05 eV on a centre and 1 point on a share nine times in ten, but another choice of orbitals often changes a share by 10 to 60% of itself, and typically moves a centre by 0.1 eV, or by 0.3 for an early metal's d and 0.7 for a metal's p."}, "notes": ["Our DFT code projects the states on free atoms' orbitals, made orthogonal by Löwdin's method, and our own script averages over energy, so counts and shares are approximate.", "A shell's centre is the mean energy of the middle 80% of its filled states, over all its element's atoms, and its marks are the means around their 10% and 90% points. Its count includes its share of the bonds, so a formally empty shell has one too.", "Energies are from the valence-band top, and states are counted down to −12 eV, or −17 for C 2p. A shell may have gaps between its marks, so its centre is a mean and needn't be a level. Weight in a distant band can pull a mark far out, and the centre too.", "The shares of the highest filled and the lowest empty state are means over any states that are degenerate with them. Those within 0.3 eV can differ, since a flatter band nearby can outweigh that state.", "The rest of the states lies in shells that aren't named, such as most elements' outer s, or in no orbital, as between the atoms.", "The remaining notes are on the crystal's structure and ground state.", "In a crystal of molecules, the gap in r²SCAN+rVV10 was typically 35 to 45% narrower than by G₀W₀ in our tests."], "values": {"filled_shells": {"C 2p": {"electrons_per_atom": 3.2, "centre_eV": -4.13, "lower_mark_eV": -10.2, "upper_mark_eV": -0.3}, "H 1s": {"electrons_per_atom": 0.7, "centre_eV": -4.72, "lower_mark_eV": -9.2, "upper_mark_eV": -2.2}}, "shares_within_0.3_eV_of_the_valence_band_top_percent": {"C 2p": 99}, "shares_within_0.3_eV_of_the_conduction_band_bottom_percent": {"C 2p": 90, "H 1s": 2, "the rest": 8}, "shares_of_the_highest_filled_state_percent": {"C 2p": 99}, "shares_of_the_lowest_empty_state_percent": {"C 2p": 88, "H 1s": 3, "the rest": 9}}, "structure": {"cell": {"a": 15.611, "c": 5.456}, "sites": [["C", "6c", 0, 0, 0.1393], ["C", "18f", 0.0034, 0.4518, 0.289], ["C", "18f", 0.0728, 0.5979, 0.5426], ["C", "18f", 0.076, 0.5495, 0.3315], ["H", "18f", 0.0058, 0.414, 0.1248], ["H", "18f", -0.0074, 0.7885, 0.9104], ["H", "18f", 0.0245, 0.9505, 0.2114], ["H", "18f", 0.0785, 0.8801, 0.5321]], "relaxed_in": "r²SCAN+rVV10", "starting_structure": "a measured one from the Crystallography Open Database"}, "ground_state": {"method": "r²SCAN+rVV10", "program": "our DFT code", "energy_above_hull_meV_per_atom": 116, "magnetic_order": "none"}, "notes_on_the_results": {"notes": ["The remaining notes are on the crystal's structure and ground state.", "Its volume ends 7% smaller than in the measured structure from which it began. The calculation leaves out thermal and zero-point expansion."]}, "run_times": {"this_property": ["Our DFT code, r²SCAN+rVV10 single point with density of states (44 atoms, 5×5×5 k-mesh, 11×11×11 k-mesh for the density of states): 1.7 min on 16 vCPUs (Intel Xeon)."]}}